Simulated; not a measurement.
{"property": "capture of carriers at a defect's level", "host": "4H-SiC", "formula": "SiC", "space_group": "P6_3mc", "defect": "B on a site of C next to P on a site of C", "symbol": "B_C–P_C", "level": "(+1/0)", "lies_on": "the quasi-cubic site of C and the quasi-cubic site of C", "series": ["Capture at the levels of B_C–P_C in 4H-SiC", "Capture at the (+1/0) level of B_C in 4H-SiC, alone and with a neighbouring defect", "Capture at the (+1/0) level of P_C in 4H-SiC, alone and with a neighbouring defect"], "method": "Every value is calculated by DFT, and not measured, in our plane-wave PAW DFT code. Each is under its method's name: the screened hybrid HSE06; DD-r²SCAN, which is r²SCAN with a share of 1/ε∞ = 0.151 of unscreened exact exchange; the middle-range hybrid HISS; or plain r²SCAN, whose gap is too narrow. The cell has 160 sites, on r²SCAN's lattice, with a shifted 2×2×2 k-mesh and smooth cutoffs centred on 390 eV (HSE06, DD-r²SCAN, HISS and r²SCAN). Each charge's start came from a search of many sites, shapes and spins in r²SCAN and HSE06, on an earlier build. HSE06 relaxed those starts. To find two states that a downhill path joins, one charge's structure is then given the other charge and relaxed. Each method relaxed both states at those spins, and followed each along the line through the minima, with closed shells kept unpolarised. Lower electronic states were searched for at both minima's structures, and not at the other points. The points take a looser SCF tolerance than the default, which moved a test's energy by under 0.2 meV. Where the carrier leaves its orbital on the defect, the difference of the two curves is extended as a straight line. Levels have Kumagai and Oba's correction (Phys. Rev. B 89, 195205), and count from that method's own band edges. The ions beyond the cell are added, as a second vibration that a point charge displaces, to the relaxation energies, Huang–Rhys factors, light, barriers and cross-sections. Cross-sections follow Alkauskas, Yan and Van de Walle (Phys. Rev. B 90, 075202), on each method's anharmonic curves. All take HSE06's electron–phonon coupling with the bands within 26 meV of the edge, uncorrected for the cell's charge, and a point charge's Sommerfeld factor at HSE06's harmonic mean mass. That analysis is by our own code. There is no spin–orbit coupling, dispersion term, vibrational entropy or narrowing of the gap by vibrations.", "lab_check": {"result": "This kind missed most of the marks that were set before it was compared with measurements. Only its levels passed. The figures are HSE06's, mostly for Si, Ge and GaN, and no gate oxide or silicon nitride was checked.", "levels": "Passed in HSE06 and DD-r²SCAN, and missed in the other two. 55 of 57 were found, and missed by 0.13 eV on average (10% of the gap), and by up to 0.67. DD-r²SCAN's missed by 0.13, HISS's by 0.18 and r²SCAN's by 0.28. Differences within a host missed by 0.14 eV, which is 90% of their mean size, though those over 0.2 eV had the right sign in 93% of pairs. The only three in oxides (Ga₂O₃ and ZnO) were all about 0.4 eV too shallow (34 to 71% of their depth). HSE06's gaps of GaN and AlN are 8% too narrow, and the other hybrids' 5 to 16% too wide. Oxides' gaps may be further off.", "relaxation_energies": "Missed. 20 were too large by 0.17 eV on average (53% of the measured mean), as an offset and not a factor, and the other hybrids' were larger still. In GaN about 0.07 eV of that comes from how the measured ones are defined. Changes within a host were good to 28%, and those over 0.1 eV had the right sign in 96% of pairs. Ten phonon energies were 37% too low, largely as they leave out the ions beyond the cell.", "light": "Missed. All 16 energies were too low, by 0.45 eV on average (17%; DD-r²SCAN's missed by 12% and HISS's by 11%) and by up to 1.3 in ZnO, though changes over 0.2 eV within a host all had the right sign. Ten widths in GaN were within 11% on average, but their order was unreliable.", "cross_sections": "Missed badly. 30 of 44 got a value. The 16 that release under three times their relaxation energy were off by a median factor of 10, and by up to 10⁵. The other 14 were off by a median factor of about 6,000, and by up to 10¹⁰ or more, nearly all too low, as were all 7 at attractive centres.", "barriers": "Missed. The cross-sections' own had a value for only 11, which missed by 0.02 eV on average, or as much as their size. Of the 16 classical barriers on the curves, 8 were under 0.1 eV, and the rest were 0.12 to 2.3 eV. So a high barrier or a small cross-section here doesn't show that the real capture is slow."}, "known_error": "A random sample, of 69 levels of 25 defects, was repeated in HSE06 in a cell about twice as large, at one k-point. In gaps over 2 eV the levels moved by 0.3% of the gap on average, the relaxation energies by 1.5% of their mean and the barriers by 5% of theirs. In narrower gaps those were 1.3%, 7% and 27%, the last mostly in a few cases. Cross-sections typically moved under twofold, but at worst by over 10⁵ (in Ge). By the later, fuller set of those repeats, about one in nine distances between the minima, and one in seven Huang–Rhys factors, moved by 10% or more. Searching 26 crossings in all coordinates changed their barriers by about 20% of their mean, and lowered 5 by over 0.1 eV. In a small cell, VASP's HSE06 repeated 172 sums of the two relaxation energies to 0.3% of their mean in the wider gaps, and to 0.5% in the narrower. In one more it ended in another electronic state, and was 55% higher. A barrier that rests on an extended curve is rough. Searching 61 defects again, with three times the random moves, found a lower state at 7 of their 183 stable charges (4%).", "definitions": "Q is the mass-weighted distance along the straight line from the higher charge's minimum (x = 0) to the lower's (x = 1). A charge's relaxation energy is its energy at the other's structure above its own minimum. Its phonon energy is from the cell's curvature along Q about that minimum, and its Huang–Rhys factor counts the phonons in its relaxation. A barrier on the curves is the least classical energy at which the two states meet, with the carrier at its band's edge. Tunnelling or a crossing off the line can make a real activation energy far lower, and a repulsive centre's field adds to it. Marcus's is (released − λ)²/4λ, for the mean relaxation energy λ, where the two are within twofold. A capture is inverted if it releases more than the final charge's relaxation energy. Light's energies are vertical ones, between the level and that band's edge. They're given where they lie in the gap and both charges keep the carrier on the defect, and don't show that it glows. A width is at half height, for a Gaussian. It takes one vibration along the line for all those in the cell, and so is narrower than they would give wherever soft and stiff ones both take part. A cross-section is for direct capture by many phonons alone, into one final structure, and is the coefficient over √(3kT/m), with the density-of-states mass. It leaves out capture through excited or hydrogen-like states, other vibrations, Auger capture and light, so a real one can be far larger. The carrier is taken to be in its band, though many oxides trap holes by themselves. A host's atom between the sites, with an empty site beside it, has sometimes just swung aside by about 1 Å, with its bonds whole. A small v is a vacancy.", "band_gap_eV": {"HSE06": 3.14, "DD-r²SCAN": 3.5, "HISS": 3.68, "r²SCAN": 2.61}, "level_above_valence_band_eV": {"HSE06": 0.42, "DD-r²SCAN": 0.56, "HISS": 0.64, "r²SCAN": 0.15}, "distance_between_the_minima_u½Å": {"HSE06": 0.95, "DD-r²SCAN": 0.95, "HISS": 1.01, "r²SCAN": 0.83}, "longest_move_of_an_atom_Å": {"HSE06": 0.07, "DD-r²SCAN": 0.07, "HISS": 0.08, "r²SCAN": 0.07}, "part_of_each_relaxation_energy_from_ions_beyond_the_cell_eV": 0.09, "states": [{"charge": 1, "net_spin_μB": 1, "structure_in_HSE06": "One B lies on a 4-fold site of C, with 4 Si at 1.93 to 2.01 Å. One P lies on a 4-fold site of C, with 4 Si at 2.15 to 2.17 Å. Those two atoms are 3.02 Å apart.", "relaxation_energy_eV": {"HSE06": 0.37, "DD-r²SCAN": 0.38, "HISS": 0.45, "r²SCAN": 0.27}, "phonon_energy_meV": {"HSE06": 51, "DD-r²SCAN": 52, "HISS": 55, "r²SCAN": 49}, "Huang_Rhys_factor": {"HSE06": 6.1, "DD-r²SCAN": 6.3, "HISS": 7.3, "r²SCAN": 4.5}}, {"charge": 0, "net_spin_μB": 0, "structure_in_HSE06": "One B lies on a 4-fold site of C, with 4 Si at 1.89 to 1.92 Å. One P lies on a 4-fold site of C, with 4 Si at 2.14 to 2.15 Å. Those two atoms are 3.12 Å apart.", "relaxation_energy_eV": {"HSE06": 0.43, "DD-r²SCAN": 0.44, "HISS": 0.51, "r²SCAN": 0.35}, "phonon_energy_meV": {"HSE06": 57, "DD-r²SCAN": 59, "HISS": 60, "r²SCAN": 58}, "Huang_Rhys_factor": {"HSE06": 6.7, "DD-r²SCAN": 6.8, "HISS": 7.7, "r²SCAN": 5.3}}], "electron_capture": {"reaction": "B_C–P_C(+1) + e⁻ → B_C–P_C(0)", "centre": "attractive", "energy_released_eV": {"HSE06": 2.72, "DD-r²SCAN": 2.94, "HISS": 3.05, "r²SCAN": 2.46}, "barrier_on_the_curves_eV": {"HSE06": "over 2.5", "DD-r²SCAN": "over 2.5", "HISS": "over 2.5"}, "Marcus's_barrier_eV": {"HSE06": "over 2.5", "DD-r²SCAN": "over 2.5", "HISS": "over 2.5", "r²SCAN": "over 2.5"}, "emitted_light_eV": {"HSE06": 2.29, "DD-r²SCAN": 2.49, "HISS": 2.54, "r²SCAN": 2.1}, "its_width_at_0_K_eV": {"HSE06": 0.41, "DD-r²SCAN": 0.42, "HISS": 0.45, "r²SCAN": 0.39}, "absorbed_light_that_frees_the_carrier_eV": {"HSE06": 3.09, "DD-r²SCAN": 3.32, "HISS": 3.5}, "doubts_on_the_cross_section": "In HSE06 the capture releases over three times its relaxation energy, where one vibration gives far too little, and other routes usually take over. An attractive centre often captures much faster through its hydrogen-like states.", "direct_multiphonon_cross_section_at_300_K_cm²": {"HSE06": "under 1e-24", "DD-r²SCAN": "under 1e-24", "HISS": "under 1e-24", "r²SCAN": "under 1e-24"}, "in_HSE06": {"coupling_eV_per_u½Å": 0.01, "coupling_taken_at": "B_C–P_C(0)", "Sommerfeld_factor_at_300_K": 9.5}}, "hole_capture": {"reaction": "B_C–P_C(0) + h⁺ → B_C–P_C(+1)", "centre": "neutral", "energy_released_eV": {"HSE06": 0.42, "DD-r²SCAN": 0.56, "HISS": 0.64, "r²SCAN": 0.15}, "barrier_rests_on_an_extended_curve_in": "HSE06 and DD-r²SCAN", "barrier_on_the_curves_eV": {"HSE06": 0.0, "DD-r²SCAN": 0.03, "HISS": 0.02, "r²SCAN": 0.02}, "Marcus's_barrier_eV": {"HSE06": 0.0, "DD-r²SCAN": 0.01, "HISS": 0.01, "r²SCAN": 0.02}, "emitted_light_eV": {"HSE06": 0.05, "DD-r²SCAN": 0.18, "HISS": 0.18}, "absorbed_light_that_frees_the_carrier_eV": {"HSE06": 0.85, "DD-r²SCAN": 1.01, "HISS": 1.14, "r²SCAN": 0.5}, "doubts_on_the_cross_section": "A value over 2.6e-14 cm² passes what s-wave scattering allows at 300 K, so it only shows that the capture is very fast.", "direct_multiphonon_cross_section_at_300_K_cm²": {"HSE06": 5.4e-14, "DD-r²SCAN": 3.4e-14, "HISS": 3.9e-14, "r²SCAN": 2.8e-14}, "its_range_among_the_hybrids_in_decades": 0.2, "in_HSE06": {"coupling_eV_per_u½Å": 0.12, "coupling_taken_at": "B_C–P_C(+1)", "Sommerfeld_factor_at_300_K": 1.0, "coefficient_at_300_K_cm³_per_s": 4.9e-07, "cross_section_cm²": {"150 K": 7.8e-14, "450 K": 4.2e-14}, "its_activation_energy_near_300_K_eV": -0.01}}, "agreement_between_methods": {"the_level_lies": {"in the gap's lower half": "HSE06, DD-r²SCAN, HISS and r²SCAN"}, "the_lower_barrier_on_the_curves_is": {"the hole's": "HSE06, DD-r²SCAN, HISS and r²SCAN"}, "the_electron's_capture_is": {"inverted": "HSE06, DD-r²SCAN, HISS and r²SCAN"}, "the_hole's_capture_is": {"inverted": "HSE06, DD-r²SCAN and HISS", "not inverted": "r²SCAN"}, "range_of_λ_among_the_hybrids_as_percent_of_its_mean": 19}, "atoms_in_HSE06": {"orbital_that_takes_the_carrier": "By Löwdin's projections at x = 0.5 and one k-point, which can make like atoms differ, it has 29% on B1 (mostly p), 11% on Si4 (mostly p), 8% on P1 (mostly p), 7% on C1 (mostly p) and 6% on Si2 (mostly p), and 9% on the half of the atoms that is furthest from the defect.", "bonds_and_near_distances_that_change_most_Å_from_+1_to_0": ["Si4–B1 2.013 → 1.906", "Si2–B1 1.933 → 1.889", "C1–Si8 1.899 → 1.858", "Si4–C3 1.873 → 1.910", "Si7–P1 2.172 → 2.136", "Si4–C2 1.867 → 1.900"], "columns": "atom | place at x = 0, in Å from the defect's middle | move to x = 1, in Å | moments at x = 0 and 1, in μB | Bader charges likewise", "nearest_atoms": ["B1 | 0.78 1.29 -0.01 | -0.02 0.06 0.03 | 0.25 0.00 | -2.46 -2.84", "P1 | -0.78 -1.29 0.01 | -0.04 -0.05 0.01 | 0.08 0.00 | -2.03 -2.13", "Si1 | 2.34 0.40 0.70 | -0.04 0.02 -0.02 | 0.03 0.00 | 2.73 2.70", "Si2 | -0.88 0.72 0.81 | 0.04 -0.05 -0.04 | 0.08 0.00 | 2.61 2.63", "Si3 | 0.73 1.33 -1.94 | 0.00 0.00 0.05 | 0.03 0.00 | 2.75 2.72", "Si4 | 0.70 3.17 0.70 | 0.04 -0.03 -0.04 | 0.13 0.00 | 2.65 2.71", "Si5 | 0.95 -2.34 0.75 | -0.01 0.00 -0.01 | 0.00 0.00 | 2.81 2.80", "Si6 | -0.80 -1.33 -2.15 | 0.00 -0.01 0.01 | 0.00 0.00 | 2.83 2.82", "Si7 | -2.54 -2.33 0.74 | -0.01 -0.03 0.00 | 0.02 0.00 | 2.79 2.80", "C1 | 2.27 3.97 0.03 | 0.02 0.06 0.01 | 0.07 0.00 | -2.80 -2.87", "C2 | -0.83 3.99 0.03 | 0.01 0.01 0.00 | 0.02 0.00 | -2.85 -2.86", "C3 | 0.72 3.11 2.58 | 0.01 0.01 0.00 | 0.02 0.00 | -2.84 -2.86", "Si8 | 2.27 5.76 0.66 | 0.01 0.01 0.00 | 0.02 0.00 | 2.85 2.87"]}, "curves_in_HSE06": {"columns": "x | Q in u½Å | the cell's energy in eV above its own minimum, of B_C–P_C(+1) | of B_C–P_C(0). Brackets mark a point that the curve leaves out, as one charge's electrons are changing their state there or before it, and a dash one that wasn't obtained.", "points": ["-3.08 | -2.93 | 2.584 | 4.897", "-2.24 | -2.13 | 1.391 | 3.220", "-1.45 | -1.38 | 0.597 | 1.923", "-0.70 | -0.67 | 0.141 | 0.959", "0.00 | 0.00 | 0.000 | 0.340", "0.25 | 0.24 | 0.018 | 0.193", "0.50 | 0.48 | 0.070 | 0.087", "0.75 | 0.71 | 0.157 | 0.022", "1.00 | 0.95 | 0.276 | 0.000", "1.63 | 1.55 | (0.682) | 0.146", "2.28 | 2.17 | – | 0.610", "2.92 | 2.78 | – | 1.410", "3.58 | 3.40 | – | 2.611"]}, "host_crystal": {"primitive_cell_Å": ["3.0779 0.0000 0.0000", "-1.5390 2.6655 0.0000", "0.0000 0.0000 10.0772"], "supercell_matrix": [[0, 4, 0], [2, -1, -1], [-5, -2, 0]], "nearest_image_Å": 12.3, "means_over_directions_in_r²SCAN": {"optical_permittivity": 6.64, "static_permittivity": 10.0, "mean_longitudinal_optical_phonon_meV": 121}, "masses_of_one_band_and_valley_in_HSE06": {"electron": {"density_of_states": 0.35, "harmonic_mean": 0.34}, "hole": {"density_of_states": 1.6, "harmonic_mean": 0.68}}}, "run_times": ["HSE06 relaxation and search for lower electronic states in our DFT code, 3 runs (160 atoms): 19 to 30 s each on one H100.", "HSE06 in our DFT code: both charges' relaxations, the points of both curves, and the searches for lower electronic states (160 atoms): 191 s on one H100.", "HSE06 relaxation of the perfect supercell, and band edges in the primitive cell, in our DFT code (160 atoms): 12 s on one H200.", "HSE06 electron–phonon couplings with the band edges in our DFT code (160 atoms): 92 s on one H100.", "DD-r²SCAN in our DFT code: both charges' relaxations, the points of both curves, and the searches for lower electronic states (160 atoms): 192 s on one H100.", "DD-r²SCAN relaxation of the perfect supercell, and band edges in the primitive cell, in our DFT code (160 atoms): 15 s on one H100.", "HISS in our DFT code: both charges' relaxations, the points of both curves, and the searches for lower electronic states (160 atoms): 229 s on one H100.", "HISS relaxation of the perfect supercell, and band edges in the primitive cell, in our DFT code (160 atoms): 33 s on one H200.", "r²SCAN in our DFT code: both charges' relaxations, the points of both curves, and the searches for lower electronic states (160 atoms): 885 s on 32 vCPUs (AMD EPYC 9755).", "r²SCAN relaxation of the perfect supercell, and band edges in the primitive cell, in our DFT code (160 atoms): 17 s on 32 vCPUs (AMD EPYC)."]}